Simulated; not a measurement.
{"series": "on α-cristobalite SiO₂(101) with 4.9 single silanols per nm²: first M(NMe₂)₄ binds at O–H and loses NMe₂ as HNMe₂; then H₂O replaces the grafted group's NMe₂ with OH, releasing HNMe₂ (twice); and in this step H₂O replaces the grafted group's NMe₂ with OH, releasing HNMe₂", "what_changes": "the central atom M", "about": "These values are gathered from the members' own records, and the series may have further members that aren't given here. A pair of members is compared in the methods that have both. The methods disagree on it if two put it in opposite orders, each by more than any stated margin, and it's otherwise too close to tell if one is within that margin. Signs are counted likewise. A percentage is null where the mean size is within the margin. Agreement between methods doesn't show that they're right.", "quantities": [{"quantity": "the barrier from the lowest earlier minimum on the surface to the saddle, in eV", "methods_and_checks": [{"for": ["Sn"], "about": "Plane-wave PAW DFT on slabs in VASP 6.6.1, with no zero-point terms. A learned potential proposed the structures, r²SCAN+rVV10 converged them, and any other method is a single point on those. This sort of step missed our check against measurements. Against 4 measured apparent activation energies, of silanes with silica's OH and of water with Al–CH₃, with zero-point terms added, r²SCAN+rVV10 was off by 0.27 eV on average (31% of their mean size), and too low in 2. On the same structures the error was 0.26 eV (30%) in HSE06-D3(BJ), 0.28 eV (33%) in rev-vdW-DF2, 0.48 eV (56%) in RPBE. Of 5 differences over 0.3 eV between those cases, r²SCAN+rVV10 had the right sign in 3, and was off by 0.45 eV (55%) on average. One reference was measured in supercritical CO₂, and one is our slope through two measured rates. No barrier of a metal precursor, or on a nitride, was checked. As a rough test of energies, one molecule's ligand exchanges in r²SCAN+rVV10 released this share of a whole cycle's measured heat, which includes the film's condensation: 72% for Al₂O₃. These checks, and any counts of repeated searches, are from calculations in our DFT code, another code. On our DFT code's structures for 81 cases, VASP's barriers and energies differed from that code's by a mean 0.016 eV in r²SCAN+rVV10 (1.4% of their mean size), by 0.009 eV or less in HSE06-D3(BJ) and RPBE (under 1%), and by 0.031 eV in rev-vdW-DF2 (3%). In the 38 quickest of 64 cases that were repeated whole, r²SCAN+rVV10's values differed by a median 0.013 eV (1%). But three of those searches ended with another path or site, and had values up to fourfold, or 1.5 eV, apart. RPBE has no dispersion term, so can put a state that dispersion binds, as it does a large adsorbed molecule, far too high. The methods' agreement is therefore also counted without it. A value “on a cluster” is a hybrid's on the slab, corrected to the named method on a cluster that is cut from it, and so isn't independent of that hybrid's."}, {"for": ["Zr"], "about": "Plane-wave PAW DFT on slabs in VASP 6.6.1, with no zero-point terms. A learned potential proposed the structures, r²SCAN+rVV10 converged them, and any other method is a single point on those. This sort of step missed our check against measurements. Against 4 measured apparent activation energies, of silanes with silica's OH and of water with Al–CH₃, with zero-point terms added, r²SCAN+rVV10 was off by 0.27 eV on average (31% of their mean size), and too low in 2. On the same structures the error was 0.26 eV (30%) in HSE06-D3(BJ), 0.28 eV (33%) in rev-vdW-DF2, 0.48 eV (56%) in RPBE. Of 5 differences over 0.3 eV between those cases, r²SCAN+rVV10 had the right sign in 3, and was off by 0.45 eV (55%) on average. One reference was measured in supercritical CO₂, and one is our slope through two measured rates. No barrier of a metal precursor, or on a nitride, was checked. As a rough test of energies, one molecule's ligand exchanges in r²SCAN+rVV10 released this share of a whole cycle's measured heat, which includes the film's condensation: 72% for Al₂O₃. These checks, and any counts of repeated searches, are from calculations in our DFT code, another code. On our DFT code's structures for 81 cases, VASP's barriers and energies differed from that code's by a mean 0.016 eV in r²SCAN+rVV10 (1.4% of their mean size), by 0.009 eV or less in HSE06-D3(BJ) and RPBE (under 1%), and by 0.031 eV in rev-vdW-DF2 (3%). In the 38 quickest of 64 cases that were repeated whole, r²SCAN+rVV10's values differed by a median 0.013 eV (1%). But three of those searches ended with another path or site, and had values up to fourfold, or 1.5 eV, apart. RPBE has no dispersion term, so can put a state that dispersion binds, as it does a large adsorbed molecule, far too high. The methods' agreement is therefore also counted without it."}], "members": [{"member": "Sn", "r²SCAN+rVV10": 0.22, "CCSD(T) on a cluster": 0.36, "HSE06-D3(BJ)": 0.26, "rev-vdW-DF2": 0.18, "RPBE": 0.2, "ωB97M-V on a cluster": 0.37}, {"member": "Zr", "r²SCAN+rVV10": 0.36, "HSE06-D3(BJ)": 0.41, "rev-vdW-DF2": 0.36, "RPBE": 0.43}], "agreement": {"margin": 0.03, "all methods but CCSD(T) on a cluster and RPBE and ωB97M-V on a cluster": {"on_each_member's_sign": {"agree": 2, "disagree": 0}, "on_each_pair's_order": {"agree": 1, "disagree": 0}}, "all methods": {"on_each_member's_sign": {"agree": 2, "disagree": 0}, "on_each_pair's_order": {"agree": 1, "disagree": 0}}, "HSE06-D3(BJ) against r²SCAN+rVV10": {"on_each_member's_sign": {"agree": 2, "disagree": 0}, "on_each_pair's_order": {"agree": 1, "disagree": 0}, "mean_difference": 0.045, "mean_absolute_difference_as_percent_of_the_mean_size": 15.5, "mean_absolute_difference_in_changes_between_members_as_percent_of_their_mean_size": 7.1}, "rev-vdW-DF2 against r²SCAN+rVV10": {"on_each_member's_sign": {"agree": 2, "disagree": 0}, "on_each_pair's_order": {"agree": 1, "disagree": 0}, "mean_difference": -0.02, "mean_absolute_difference_as_percent_of_the_mean_size": 6.9, "mean_absolute_difference_in_changes_between_members_as_percent_of_their_mean_size": 28.6}, "RPBE against r²SCAN+rVV10": {"on_each_member's_sign": {"agree": 2, "disagree": 0}, "on_each_pair's_order": {"agree": 1, "disagree": 0}, "mean_difference": 0.025, "mean_absolute_difference_as_percent_of_the_mean_size": 15.5, "mean_absolute_difference_in_changes_between_members_as_percent_of_their_mean_size": 64.3}}}, {"quantity": "the largest rise on the whole way from the reactants to the products, any desorption included, in eV", "methods_and_checks": [{"for": ["Sn"], "about": "Plane-wave PAW DFT on slabs in VASP 6.6.1, with no zero-point terms. A learned potential proposed the structures, r²SCAN+rVV10 converged them, and any other method is a single point on those. This sort of step missed our check against measurements. Against 4 measured apparent activation energies, of silanes with silica's OH and of water with Al–CH₃, with zero-point terms added, r²SCAN+rVV10 was off by 0.27 eV on average (31% of their mean size), and too low in 2. On the same structures the error was 0.26 eV (30%) in HSE06-D3(BJ), 0.28 eV (33%) in rev-vdW-DF2, 0.48 eV (56%) in RPBE. Of 5 differences over 0.3 eV between those cases, r²SCAN+rVV10 had the right sign in 3, and was off by 0.45 eV (55%) on average. One reference was measured in supercritical CO₂, and one is our slope through two measured rates. No barrier of a metal precursor, or on a nitride, was checked. As a rough test of energies, one molecule's ligand exchanges in r²SCAN+rVV10 released this share of a whole cycle's measured heat, which includes the film's condensation: 72% for Al₂O₃. These checks, and any counts of repeated searches, are from calculations in our DFT code, another code. On our DFT code's structures for 81 cases, VASP's barriers and energies differed from that code's by a mean 0.016 eV in r²SCAN+rVV10 (1.4% of their mean size), by 0.009 eV or less in HSE06-D3(BJ) and RPBE (under 1%), and by 0.031 eV in rev-vdW-DF2 (3%). In the 38 quickest of 64 cases that were repeated whole, r²SCAN+rVV10's values differed by a median 0.013 eV (1%). But three of those searches ended with another path or site, and had values up to fourfold, or 1.5 eV, apart. RPBE has no dispersion term, so can put a state that dispersion binds, as it does a large adsorbed molecule, far too high. The methods' agreement is therefore also counted without it. A value “on a cluster” is a hybrid's on the slab, corrected to the named method on a cluster that is cut from it, and so isn't independent of that hybrid's."}, {"for": ["Zr"], "about": "Plane-wave PAW DFT on slabs in VASP 6.6.1, with no zero-point terms. A learned potential proposed the structures, r²SCAN+rVV10 converged them, and any other method is a single point on those. This sort of step missed our check against measurements. Against 4 measured apparent activation energies, of silanes with silica's OH and of water with Al–CH₃, with zero-point terms added, r²SCAN+rVV10 was off by 0.27 eV on average (31% of their mean size), and too low in 2. On the same structures the error was 0.26 eV (30%) in HSE06-D3(BJ), 0.28 eV (33%) in rev-vdW-DF2, 0.48 eV (56%) in RPBE. Of 5 differences over 0.3 eV between those cases, r²SCAN+rVV10 had the right sign in 3, and was off by 0.45 eV (55%) on average. One reference was measured in supercritical CO₂, and one is our slope through two measured rates. No barrier of a metal precursor, or on a nitride, was checked. As a rough test of energies, one molecule's ligand exchanges in r²SCAN+rVV10 released this share of a whole cycle's measured heat, which includes the film's condensation: 72% for Al₂O₃. These checks, and any counts of repeated searches, are from calculations in our DFT code, another code. On our DFT code's structures for 81 cases, VASP's barriers and energies differed from that code's by a mean 0.016 eV in r²SCAN+rVV10 (1.4% of their mean size), by 0.009 eV or less in HSE06-D3(BJ) and RPBE (under 1%), and by 0.031 eV in rev-vdW-DF2 (3%). In the 38 quickest of 64 cases that were repeated whole, r²SCAN+rVV10's values differed by a median 0.013 eV (1%). But three of those searches ended with another path or site, and had values up to fourfold, or 1.5 eV, apart. RPBE has no dispersion term, so can put a state that dispersion binds, as it does a large adsorbed molecule, far too high. The methods' agreement is therefore also counted without it."}], "members": [{"member": "Sn", "r²SCAN+rVV10": 1.36, "CCSD(T) on a cluster": 1.3, "HSE06-D3(BJ)": 1.21, "rev-vdW-DF2": 1.2, "RPBE": 0.48, "ωB97M-V on a cluster": 1.29}, {"member": "Zr", "r²SCAN+rVV10": 1.06, "HSE06-D3(BJ)": 0.97, "rev-vdW-DF2": 0.97, "RPBE": 0.43}], "agreement": {"margin": 0.03, "all methods but CCSD(T) on a cluster and RPBE and ωB97M-V on a cluster": {"on_each_member's_sign": {"agree": 2, "disagree": 0}, "on_each_pair's_order": {"agree": 1, "disagree": 0}}, "all methods": {"on_each_member's_sign": {"agree": 2, "disagree": 0}, "on_each_pair's_order": {"agree": 1, "disagree": 0}}, "HSE06-D3(BJ) against r²SCAN+rVV10": {"on_each_member's_sign": {"agree": 2, "disagree": 0}, "on_each_pair's_order": {"agree": 1, "disagree": 0}, "mean_difference": -0.12, "mean_absolute_difference_as_percent_of_the_mean_size": 9.9, "mean_absolute_difference_in_changes_between_members_as_percent_of_their_mean_size": 20.0}, "rev-vdW-DF2 against r²SCAN+rVV10": {"on_each_member's_sign": {"agree": 2, "disagree": 0}, "on_each_pair's_order": {"agree": 1, "disagree": 0}, "mean_difference": -0.125, "mean_absolute_difference_as_percent_of_the_mean_size": 10.3, "mean_absolute_difference_in_changes_between_members_as_percent_of_their_mean_size": 23.3}, "RPBE against r²SCAN+rVV10": {"on_each_member's_sign": {"agree": 2, "disagree": 0}, "on_each_pair's_order": {"agree": 1, "disagree": 0}, "mean_difference": -0.755, "mean_absolute_difference_as_percent_of_the_mean_size": 62.4, "mean_absolute_difference_in_changes_between_members_as_percent_of_their_mean_size": 83.3}}}, {"quantity": "the saddle's energy from the gas, in eV", "methods_and_checks": [{"for": ["Sn"], "about": "Plane-wave PAW DFT on slabs in VASP 6.6.1, with no zero-point terms. A learned potential proposed the structures, r²SCAN+rVV10 converged them, and any other method is a single point on those. This sort of step missed our check against measurements. Against 4 measured apparent activation energies, of silanes with silica's OH and of water with Al–CH₃, with zero-point terms added, r²SCAN+rVV10 was off by 0.27 eV on average (31% of their mean size), and too low in 2. On the same structures the error was 0.26 eV (30%) in HSE06-D3(BJ), 0.28 eV (33%) in rev-vdW-DF2, 0.48 eV (56%) in RPBE. Of 5 differences over 0.3 eV between those cases, r²SCAN+rVV10 had the right sign in 3, and was off by 0.45 eV (55%) on average. One reference was measured in supercritical CO₂, and one is our slope through two measured rates. No barrier of a metal precursor, or on a nitride, was checked. As a rough test of energies, one molecule's ligand exchanges in r²SCAN+rVV10 released this share of a whole cycle's measured heat, which includes the film's condensation: 72% for Al₂O₃. These checks, and any counts of repeated searches, are from calculations in our DFT code, another code. On our DFT code's structures for 81 cases, VASP's barriers and energies differed from that code's by a mean 0.016 eV in r²SCAN+rVV10 (1.4% of their mean size), by 0.009 eV or less in HSE06-D3(BJ) and RPBE (under 1%), and by 0.031 eV in rev-vdW-DF2 (3%). In the 38 quickest of 64 cases that were repeated whole, r²SCAN+rVV10's values differed by a median 0.013 eV (1%). But three of those searches ended with another path or site, and had values up to fourfold, or 1.5 eV, apart. RPBE has no dispersion term, so can put a state that dispersion binds, as it does a large adsorbed molecule, far too high. The methods' agreement is therefore also counted without it. A value “on a cluster” is a hybrid's on the slab, corrected to the named method on a cluster that is cut from it, and so isn't independent of that hybrid's."}, {"for": ["Zr"], "about": "Plane-wave PAW DFT on slabs in VASP 6.6.1, with no zero-point terms. A learned potential proposed the structures, r²SCAN+rVV10 converged them, and any other method is a single point on those. This sort of step missed our check against measurements. Against 4 measured apparent activation energies, of silanes with silica's OH and of water with Al–CH₃, with zero-point terms added, r²SCAN+rVV10 was off by 0.27 eV on average (31% of their mean size), and too low in 2. On the same structures the error was 0.26 eV (30%) in HSE06-D3(BJ), 0.28 eV (33%) in rev-vdW-DF2, 0.48 eV (56%) in RPBE. Of 5 differences over 0.3 eV between those cases, r²SCAN+rVV10 had the right sign in 3, and was off by 0.45 eV (55%) on average. One reference was measured in supercritical CO₂, and one is our slope through two measured rates. No barrier of a metal precursor, or on a nitride, was checked. As a rough test of energies, one molecule's ligand exchanges in r²SCAN+rVV10 released this share of a whole cycle's measured heat, which includes the film's condensation: 72% for Al₂O₃. These checks, and any counts of repeated searches, are from calculations in our DFT code, another code. On our DFT code's structures for 81 cases, VASP's barriers and energies differed from that code's by a mean 0.016 eV in r²SCAN+rVV10 (1.4% of their mean size), by 0.009 eV or less in HSE06-D3(BJ) and RPBE (under 1%), and by 0.031 eV in rev-vdW-DF2 (3%). In the 38 quickest of 64 cases that were repeated whole, r²SCAN+rVV10's values differed by a median 0.013 eV (1%). But three of those searches ended with another path or site, and had values up to fourfold, or 1.5 eV, apart. RPBE has no dispersion term, so can put a state that dispersion binds, as it does a large adsorbed molecule, far too high. The methods' agreement is therefore also counted without it."}], "members": [{"member": "Sn", "r²SCAN+rVV10": -0.54, "CCSD(T) on a cluster": -0.27, "HSE06-D3(BJ)": -0.35, "rev-vdW-DF2": -0.47, "RPBE": 0.04, "ωB97M-V on a cluster": -0.3}, {"member": "Zr", "r²SCAN+rVV10": -0.52, "HSE06-D3(BJ)": -0.4, "rev-vdW-DF2": -0.46, "RPBE": 0.05}], "agreement": {"margin": 0.03, "all methods but CCSD(T) on a cluster and RPBE and ωB97M-V on a cluster": {"on_each_member's_sign": {"agree": 2, "disagree": 0}, "on_each_pair's_order": {"agree": 0, "disagree": 0, "too_close_to_tell": 1}}, "all methods": {"on_each_member's_sign": {"agree": 0, "disagree": 2}, "on_each_pair's_order": {"agree": 0, "disagree": 0, "too_close_to_tell": 1}}, "HSE06-D3(BJ) against r²SCAN+rVV10": {"on_each_member's_sign": {"agree": 2, "disagree": 0}, "on_each_pair's_order": {"agree": 0, "disagree": 0, "too_close_to_tell": 1}, "mean_difference": 0.155, "mean_absolute_difference_as_percent_of_the_mean_size": 29.2, "mean_absolute_difference_in_changes_between_members_as_percent_of_their_mean_size": null}, "rev-vdW-DF2 against r²SCAN+rVV10": {"on_each_member's_sign": {"agree": 2, "disagree": 0}, "on_each_pair's_order": {"agree": 0, "disagree": 0, "too_close_to_tell": 1}, "mean_difference": 0.065, "mean_absolute_difference_as_percent_of_the_mean_size": 12.3, "mean_absolute_difference_in_changes_between_members_as_percent_of_their_mean_size": null}, "RPBE against r²SCAN+rVV10": {"on_each_member's_sign": {"agree": 0, "disagree": 2}, "on_each_pair's_order": {"agree": 0, "disagree": 0, "too_close_to_tell": 1}, "mean_difference": 0.575, "mean_absolute_difference_as_percent_of_the_mean_size": 108.5, "mean_absolute_difference_in_changes_between_members_as_percent_of_their_mean_size": null}}}, {"quantity": "the adsorption energy, in eV", "methods_and_checks": [{"for": ["Sn"], "about": "Plane-wave PAW DFT on slabs in VASP 6.6.1, with no zero-point terms. A learned potential proposed the structures, r²SCAN+rVV10 converged them, and any other method is a single point on those. This sort of step missed our check against measurements. Against 4 measured apparent activation energies, of silanes with silica's OH and of water with Al–CH₃, with zero-point terms added, r²SCAN+rVV10 was off by 0.27 eV on average (31% of their mean size), and too low in 2. On the same structures the error was 0.26 eV (30%) in HSE06-D3(BJ), 0.28 eV (33%) in rev-vdW-DF2, 0.48 eV (56%) in RPBE. Of 5 differences over 0.3 eV between those cases, r²SCAN+rVV10 had the right sign in 3, and was off by 0.45 eV (55%) on average. One reference was measured in supercritical CO₂, and one is our slope through two measured rates. No barrier of a metal precursor, or on a nitride, was checked. As a rough test of energies, one molecule's ligand exchanges in r²SCAN+rVV10 released this share of a whole cycle's measured heat, which includes the film's condensation: 72% for Al₂O₃. These checks, and any counts of repeated searches, are from calculations in our DFT code, another code. On our DFT code's structures for 81 cases, VASP's barriers and energies differed from that code's by a mean 0.016 eV in r²SCAN+rVV10 (1.4% of their mean size), by 0.009 eV or less in HSE06-D3(BJ) and RPBE (under 1%), and by 0.031 eV in rev-vdW-DF2 (3%). In the 38 quickest of 64 cases that were repeated whole, r²SCAN+rVV10's values differed by a median 0.013 eV (1%). But three of those searches ended with another path or site, and had values up to fourfold, or 1.5 eV, apart. RPBE has no dispersion term, so can put a state that dispersion binds, as it does a large adsorbed molecule, far too high. The methods' agreement is therefore also counted without it. A value “on a cluster” is a hybrid's on the slab, corrected to the named method on a cluster that is cut from it, and so isn't independent of that hybrid's."}, {"for": ["Zr"], "about": "Plane-wave PAW DFT on slabs in VASP 6.6.1, with no zero-point terms. A learned potential proposed the structures, r²SCAN+rVV10 converged them, and any other method is a single point on those. This sort of step missed our check against measurements. Against 4 measured apparent activation energies, of silanes with silica's OH and of water with Al–CH₃, with zero-point terms added, r²SCAN+rVV10 was off by 0.27 eV on average (31% of their mean size), and too low in 2. On the same structures the error was 0.26 eV (30%) in HSE06-D3(BJ), 0.28 eV (33%) in rev-vdW-DF2, 0.48 eV (56%) in RPBE. Of 5 differences over 0.3 eV between those cases, r²SCAN+rVV10 had the right sign in 3, and was off by 0.45 eV (55%) on average. One reference was measured in supercritical CO₂, and one is our slope through two measured rates. No barrier of a metal precursor, or on a nitride, was checked. As a rough test of energies, one molecule's ligand exchanges in r²SCAN+rVV10 released this share of a whole cycle's measured heat, which includes the film's condensation: 72% for Al₂O₃. These checks, and any counts of repeated searches, are from calculations in our DFT code, another code. On our DFT code's structures for 81 cases, VASP's barriers and energies differed from that code's by a mean 0.016 eV in r²SCAN+rVV10 (1.4% of their mean size), by 0.009 eV or less in HSE06-D3(BJ) and RPBE (under 1%), and by 0.031 eV in rev-vdW-DF2 (3%). In the 38 quickest of 64 cases that were repeated whole, r²SCAN+rVV10's values differed by a median 0.013 eV (1%). But three of those searches ended with another path or site, and had values up to fourfold, or 1.5 eV, apart. RPBE has no dispersion term, so can put a state that dispersion binds, as it does a large adsorbed molecule, far too high. The methods' agreement is therefore also counted without it."}], "members": [{"member": "Sn", "r²SCAN+rVV10": -0.76, "CCSD(T) on a cluster": -0.63, "HSE06-D3(BJ)": -0.61, "rev-vdW-DF2": -0.65, "RPBE": -0.17, "ωB97M-V on a cluster": -0.67}, {"member": "Zr", "r²SCAN+rVV10": -0.89, "HSE06-D3(BJ)": -0.81, "rev-vdW-DF2": -0.81, "RPBE": -0.39}], "agreement": {"margin": 0.03, "all methods but CCSD(T) on a cluster and RPBE and ωB97M-V on a cluster": {"on_each_member's_sign": {"agree": 2, "disagree": 0}, "on_each_pair's_order": {"agree": 1, "disagree": 0}}, "all methods": {"on_each_member's_sign": {"agree": 2, "disagree": 0}, "on_each_pair's_order": {"agree": 1, "disagree": 0}}, "HSE06-D3(BJ) against r²SCAN+rVV10": {"on_each_member's_sign": {"agree": 2, "disagree": 0}, "on_each_pair's_order": {"agree": 1, "disagree": 0}, "mean_difference": 0.115, "mean_absolute_difference_as_percent_of_the_mean_size": 13.9, "mean_absolute_difference_in_changes_between_members_as_percent_of_their_mean_size": 53.8}, "rev-vdW-DF2 against r²SCAN+rVV10": {"on_each_member's_sign": {"agree": 2, "disagree": 0}, "on_each_pair's_order": {"agree": 1, "disagree": 0}, "mean_difference": 0.095, "mean_absolute_difference_as_percent_of_the_mean_size": 11.5, "mean_absolute_difference_in_changes_between_members_as_percent_of_their_mean_size": 23.1}, "RPBE against r²SCAN+rVV10": {"on_each_member's_sign": {"agree": 2, "disagree": 0}, "on_each_pair's_order": {"agree": 1, "disagree": 0}, "mean_difference": 0.545, "mean_absolute_difference_as_percent_of_the_mean_size": 66.1, "mean_absolute_difference_in_changes_between_members_as_percent_of_their_mean_size": 69.2}}}, {"quantity": "the reaction energy, in eV", "methods_and_checks": [{"for": ["Sn"], "about": "Plane-wave PAW DFT on slabs in VASP 6.6.1, with no zero-point terms. A learned potential proposed the structures, r²SCAN+rVV10 converged them, and any other method is a single point on those. This sort of step missed our check against measurements. Against 4 measured apparent activation energies, of silanes with silica's OH and of water with Al–CH₃, with zero-point terms added, r²SCAN+rVV10 was off by 0.27 eV on average (31% of their mean size), and too low in 2. On the same structures the error was 0.26 eV (30%) in HSE06-D3(BJ), 0.28 eV (33%) in rev-vdW-DF2, 0.48 eV (56%) in RPBE. Of 5 differences over 0.3 eV between those cases, r²SCAN+rVV10 had the right sign in 3, and was off by 0.45 eV (55%) on average. One reference was measured in supercritical CO₂, and one is our slope through two measured rates. No barrier of a metal precursor, or on a nitride, was checked. As a rough test of energies, one molecule's ligand exchanges in r²SCAN+rVV10 released this share of a whole cycle's measured heat, which includes the film's condensation: 72% for Al₂O₃. These checks, and any counts of repeated searches, are from calculations in our DFT code, another code. On our DFT code's structures for 81 cases, VASP's barriers and energies differed from that code's by a mean 0.016 eV in r²SCAN+rVV10 (1.4% of their mean size), by 0.009 eV or less in HSE06-D3(BJ) and RPBE (under 1%), and by 0.031 eV in rev-vdW-DF2 (3%). In the 38 quickest of 64 cases that were repeated whole, r²SCAN+rVV10's values differed by a median 0.013 eV (1%). But three of those searches ended with another path or site, and had values up to fourfold, or 1.5 eV, apart. RPBE has no dispersion term, so can put a state that dispersion binds, as it does a large adsorbed molecule, far too high. The methods' agreement is therefore also counted without it. A value “on a cluster” is a hybrid's on the slab, corrected to the named method on a cluster that is cut from it, and so isn't independent of that hybrid's."}, {"for": ["Zr"], "about": "Plane-wave PAW DFT on slabs in VASP 6.6.1, with no zero-point terms. A learned potential proposed the structures, r²SCAN+rVV10 converged them, and any other method is a single point on those. This sort of step missed our check against measurements. Against 4 measured apparent activation energies, of silanes with silica's OH and of water with Al–CH₃, with zero-point terms added, r²SCAN+rVV10 was off by 0.27 eV on average (31% of their mean size), and too low in 2. On the same structures the error was 0.26 eV (30%) in HSE06-D3(BJ), 0.28 eV (33%) in rev-vdW-DF2, 0.48 eV (56%) in RPBE. Of 5 differences over 0.3 eV between those cases, r²SCAN+rVV10 had the right sign in 3, and was off by 0.45 eV (55%) on average. One reference was measured in supercritical CO₂, and one is our slope through two measured rates. No barrier of a metal precursor, or on a nitride, was checked. As a rough test of energies, one molecule's ligand exchanges in r²SCAN+rVV10 released this share of a whole cycle's measured heat, which includes the film's condensation: 72% for Al₂O₃. These checks, and any counts of repeated searches, are from calculations in our DFT code, another code. On our DFT code's structures for 81 cases, VASP's barriers and energies differed from that code's by a mean 0.016 eV in r²SCAN+rVV10 (1.4% of their mean size), by 0.009 eV or less in HSE06-D3(BJ) and RPBE (under 1%), and by 0.031 eV in rev-vdW-DF2 (3%). In the 38 quickest of 64 cases that were repeated whole, r²SCAN+rVV10's values differed by a median 0.013 eV (1%). But three of those searches ended with another path or site, and had values up to fourfold, or 1.5 eV, apart. RPBE has no dispersion term, so can put a state that dispersion binds, as it does a large adsorbed molecule, far too high. The methods' agreement is therefore also counted without it."}], "members": [{"member": "Sn", "r²SCAN+rVV10": -0.23, "HSE06-D3(BJ)": -0.08, "rev-vdW-DF2": -0.12, "RPBE": -0.24}, {"member": "Zr", "r²SCAN+rVV10": -0.54, "HSE06-D3(BJ)": -0.49, "rev-vdW-DF2": -0.51, "RPBE": -0.65}], "agreement": {"margin": 0.03, "all methods but RPBE": {"on_each_member's_sign": {"agree": 2, "disagree": 0}, "on_each_pair's_order": {"agree": 1, "disagree": 0}}, "all methods": {"on_each_member's_sign": {"agree": 2, "disagree": 0}, "on_each_pair's_order": {"agree": 1, "disagree": 0}}, "HSE06-D3(BJ) against r²SCAN+rVV10": {"on_each_member's_sign": {"agree": 2, "disagree": 0}, "on_each_pair's_order": {"agree": 1, "disagree": 0}, "mean_difference": 0.1, "mean_absolute_difference_as_percent_of_the_mean_size": 26.0, "mean_absolute_difference_in_changes_between_members_as_percent_of_their_mean_size": 32.3}, "rev-vdW-DF2 against r²SCAN+rVV10": {"on_each_member's_sign": {"agree": 2, "disagree": 0}, "on_each_pair's_order": {"agree": 1, "disagree": 0}, "mean_difference": 0.07, "mean_absolute_difference_as_percent_of_the_mean_size": 18.2, "mean_absolute_difference_in_changes_between_members_as_percent_of_their_mean_size": 25.8}, "RPBE against r²SCAN+rVV10": {"on_each_member's_sign": {"agree": 2, "disagree": 0}, "on_each_pair's_order": {"agree": 1, "disagree": 0}, "mean_difference": -0.06, "mean_absolute_difference_as_percent_of_the_mean_size": 15.6, "mean_absolute_difference_in_changes_between_members_as_percent_of_their_mean_size": 32.3}}}]}